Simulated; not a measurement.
{"formula": "Zr2Co12P7", "space_group": "P-6", "property": "orbital make-up of the electronic states", "method": {"name": "r²SCAN, with Löwdin's projections of the states", "program": "our DFT code", "known_error": "In our tests on 61 crystals, our DFT code and VASP agreed within 0.05 eV on a centre and 1 point on a share nine times in ten, but another choice of orbitals often changes a share by 10 to 60% of itself, and typically moves a centre by 0.1 eV, or by 0.3 for an early metal's d and 0.7 for a metal's p."}, "notes": ["Our DFT code projects the states on free atoms' orbitals, made orthogonal by Löwdin's method, and our own script averages over energy, so counts and shares are approximate.", "A shell's centre is the mean energy of the middle 80% of its filled states, over all its element's atoms, and its marks are the means around their 10% and 90% points. Its count includes its share of the bonds, so a formally empty shell has one too.", "Energies are from the Fermi level, and states are counted down to −12 eV, or −17 for Zr 4d and P 3p. A shell may have gaps between its marks, so its centre is a mean and needn't be a level. Weight in a distant band can pull a mark far out, and the centre too.", "Densities of states are of both spins, and are converged to about 5%, except beside narrow peaks and in dips. Those at the Fermi level are averaged over about 0.1 eV, so beside a steep edge they take in its tail.", "The rest of the states lies in shells that aren't named, such as most elements' outer s, or in no orbital, as between the atoms. Most metals' empty p shells aren't projected on, so their neighbours' counts and shares take in part of that weight.", "The remaining notes are on the crystal's structure and ground state.", "r²SCAN can give a metal moments that are too large, or that the real one lacks, and can choose the wrong order."], "structure": {"cell": {"a": 8.836, "c": 3.546}, "sites": [["Zr", "1a", 0, 0, 0], ["Zr", "1d", "1/3", "2/3", 0.5], ["Co", "3j", 0.1027, 0.3958, 0], ["Co", "3j", 0.3921, 0.2136, 0], ["Co", "3k", 0.0507, 0.7698, 0.5], ["Co", "3k", 0.5348, 0.1003, 0.5], ["P", "1e", "2/3", "1/3", 0], ["P", "3j", 0.0775, 0.6281, 0], ["P", "3k", 0.2588, 0.0419, 0.5]], "relaxed_in": "r²SCAN", "starting_structure": "a calculated one from the Materials Project"}, "values": {"filled_shells": {"Zr 4d": {"electrons_per_atom": 3.2, "centre_eV": -3.36, "lower_mark_eV": -8.7, "upper_mark_eV": -0.7}, "Co 3d": {"electrons_per_atom": 7.9, "centre_eV": -2.4, "lower_mark_eV": -5.0, "upper_mark_eV": -0.9}, "P 3p": {"electrons_per_atom": 3.7, "centre_eV": -5.76, "lower_mark_eV": -7.7, "upper_mark_eV": -2.9}}, "states_at_the_fermi_level_per_eV_per_atom": 0.34, "mean_states_per_eV_per_atom_in_ranges_from_the_fermi_level": {"−1.5 to 0 eV": 0.95, "−0.3 to 0 eV": 0.35, "0 to 0.3 eV": 0.36, "0 to 1.5 eV": 0.55}, "shares_at_the_fermi_level_percent": {"Co 3d": 71, "P 3p": 13, "Zr 4d": 11, "the rest": 5}, "states_at_the_fermi_level_per_eV_per_atom_of_its_element": {"Zr 4d": 0.4, "Co 3d": 0.42, "P 3p": 0.13}}, "ground_state": {"method": "r²SCAN", "program": "our DFT code", "energy_above_hull_meV_per_atom": 0, "magnetic_order": "ferromagnetic"}, "notes_on_the_results": {"notes": ["Within 1.5 eV of the Fermi level the density of states, per eV and atom and averaged over about 0.1 eV, is highest (1.86) at the lower end of that range. Within 1.5 eV of the Fermi level it is lowest (0.31) at −0.05 eV."]}, "run_times": {"this_property": ["Our DFT code, r²SCAN single point with density of states (21 atoms, 250 k-points, 1,539-point k-mesh for the density of states, spin-polarised): 2.7 min on 16 vCPUs (AMD EPYC)."]}}